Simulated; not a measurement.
{"formula": "SrGa2O4", "space_group": "P2_1/c", "property": "point defect", "of": {"defect": "Li on Sr's site", "site": ["Sr", "4e", 0.2208, 0.6089, 0.2256]}, "method": {"name": "HSE06 supercell at one k-point, with the atoms relaxed from where r²SCAN left them after a search in PBEsol, and corrected for its size, with r²SCAN's changes of energy in a larger supercell of 224 atoms", "program": "VASP 6.6.1, with our DFT code for the band gap and the permittivities, and pydefect 0.10.1 for the correction", "known_error": "Only two deep acceptors' levels were checked, which were 0.06 and 0.13 eV deeper than measured; it binds localised holes less deeply than our study in r²SCAN, by up to 2 eV in the widest gaps; those tests had no larger supercell and no relaxation in the hybrid."}, "notes": ["The remaining notes are on the crystal's structure and ground state.", "The gap in r²SCAN is typically 20 to 30% too narrow, by our tests."], "caution": "Some of these results are doubtful; see the notes after them.", "values": {"host_band_gap_eV": 4.57, "stable_charges": null, "transition_levels": [{"charges": "+3/+1", "above_valence_band_eV": null, "below_conduction_band_eV": null}, {"charges": "+1/0", "above_valence_band_eV": 0.38, "below_conduction_band_eV": 4.19}, {"charges": "0/-1", "above_valence_band_eV": 1.09, "below_conduction_band_eV": 3.48}], "capture_of_a_carrier": {"charge_before": 0, "captures": "electron", "zero_phonon_line_eV": 3.48, "relaxation_energy_eV": 1.66, "mean_phonon_energy_meV": 55, "huang_rhys_factor": 30.4, "classical_barrier_to_nonradiative_capture_eV": 0.5, "emission_peak_if_radiative_eV": 1.82, "emission_width_at_300_K_eV": 0.8}}, "structure": {"cell": {"a": 8.119, "b": 10.752, "c": 12.002, "beta": 131.05}, "sites": [["Sr", "4e", 0.2035, 0.1532, 0.1994], ["Sr", "4e", 0.2208, 0.6089, 0.2256], ["Ga", "4e", 0.1683, 0.1144, 0.905], ["Ga", "4e", 0.2585, 0.6142, 0.9296], ["Ga", "4e", 0.3486, 0.1371, 0.5677], ["Ga", "4e", 0.4025, 0.6348, 0.593], ["O", "4e", 0.0829, 0.5353, 0.7498], ["O", "4e", 0.1056, 0.2413, 0.4542], ["O", "4e", 0.1852, 0.7164, 0.4163], ["O", "4e", 0.2449, 0.5197, 0.0524], ["O", "4e", 0.3165, 0.0266, 0.0794], ["O", "4e", 0.3144, 0.1165, 0.8355], ["O", "4e", 0.4524, 0.135, 0.472], ["O", "4e", 0.4637, 0.7176, 0.7516]], "relaxed_in": "r²SCAN", "starting_structure": "a calculated one from the Materials Project"}, "ground_state": {"method": "r²SCAN", "program": "our DFT code", "energy_above_hull_meV_per_atom": 0, "magnetic_order": "none"}, "notes_on_the_results": {"notes": ["Charges from +3 to −1 were calculated, in a supercell of 112 atoms whose images lie 12.0 Å apart. There, at one mean-value k-point, away from Γ, VASP relaxed 64 defect structures with PBEsol, and then, with r²SCAN, the best at each charge that the defect held. A relaxation stops, often at its first step in the second functional, once it is predicted to gain under 4 meV more in the first or 8 meV in the second, and that gain is counted. One that runs out of steps may have up to 50 meV left. The size correction (after Kumagai and Oba) uses a static permittivity of 8.9 to 13.2 by axis. Each of two sites of Sr had its own search through the charges. The numbers here are for the site Sr2, on which the defect costs least in r²SCAN, to within 0.05 eV, at a charge of 0.", "VASP then relaxed the perfect cell and five of the defect's structures in HSE06, on the same lattice. The perfect cell's atoms moved by up to 0.02 Å, which gained 0.08 eV, and the defect's structures were given the same moves beforehand. The valence-band top is the perfect cell's highest level, moved by r²SCAN's step from its k-point to the true top. The gap of 4.57 eV is HSE06's by our DFT code on r²SCAN's structure, plus the 0.04 eV by which relaxing widened it at the cell's k-point.", "With r²SCAN, VASP also relaxed the states that are stable or nearly so in a larger supercell, of 224 atoms whose images lie 16.1 Å apart, and corrected them likewise. That changed their energies by +0.03 eV at +1, +0.02 eV at 0 and 0.00 eV at −1. HSE06 wasn't run in that cell, and its energies at those charges are given the same changes.", "As the Fermi level rises through the gap, the defect's charge seems to go from +3 to +1, then 0, then −1. (+3/+1) isn't settled: at a charge of +2, no state was found that holds its electron, but with a calculated band mass of 0.37 free-electron masses that would be bound too tightly for a hydrogen-like model. Whatever that state's energy, the charges +3 and +1 cross 0.05 eV above the valence-band top and 4.52 eV below the conduction-band bottom. The charge of +1 may not be stable at all, since the state at a charge of +2 may lie lower. (+1/0) lies 0.38 eV above the valence-band top and 4.19 eV below the conduction-band bottom. (0/−1) lies 1.09 eV above the valence-band top and 3.48 eV below the conduction-band bottom.", "Counting from the valence-band top, the study from r²SCAN's energies, in HSE06's gap of 4.53 eV on r²SCAN's structure, has (0/−1) at 1.59 eV. That study's energy at a charge of 0 isn't plain r²SCAN's, whose self-interaction tends to spread a carrier. The trapped hole's energy is taken from its orbital, as calculated in the same structure without that carrier.", "At a charge of −1, it has 3 O at 1.98 to 2.04 Å, where Sr had 5 O at 2.42 to 2.76 Å (of which 2 O are now 3.49 to 3.60 Å away), and lies 1.0 Å off the site. At a charge of 0, with one unpaired electron and 90% of the atoms' spin on two O, it has 3 O at 2.00 Å, where Sr had 5 O at 2.42 to 2.76 Å (of which 2 O are now 3.52 to 4.16 Å away), and lies 1.0 Å off the site. At a charge of +1, it has 4 O at 2.01 to 2.14 Å, where Sr had 5 O at 2.42 to 2.76 Å (of which 1 O is now 3.03 Å away), and lies 0.7 Å off the site, and one O atom has moved 2.2 Å off its site, and two O have formed a bond of 1.46 Å. At a charge of +3, it has 3 O at 1.93 to 2.24 Å, where Sr had 5 O at 2.42 to 2.76 Å (of which 2 O are now 3.30 to 4.57 Å away), and lies 0.9 Å off the site, and 3 O atoms have moved 1.0 to 1.1 Å off their sites, and two O have formed a bond of 1.47 Å.", "The defect's own relaxation in HSE06 gained 0.25 eV at +3, 0.08 eV at +1, 0.04 eV at 0 and 0.03 eV at −1. With self-interaction taken out, the study in r²SCAN traps a hole 1.59 eV from the valence-band top, at a charge of 0. Methods can differ by half an eV or more on such a carrier, even on one structure.", "At a charge of 0 the defect can capture an electron from the conduction-band bottom, which frees 3.48 eV. The atoms then move, by 4.0 amu^½ Å in mass-weighted distance, and give 1.66 eV to phonons, so the emission peaks at 1.82 eV. Of that relaxation, 0.28 eV is the correction for the cell's size, mostly for the ions' polarisation beyond it. The motion and its forces are only those within the cell. By the forces that set off that motion, the phonons' mean energy is 55 meV, and so the Huang–Rhys factor is 30. That makes the band 0.71 eV wide at half its height in the cold, and 0.80 eV at 300 K. The two states' parabolas cross 0.50 eV up, which is the classical barrier to capture without light. Any error in HSE06's gap passes into these energies. Stiff modes rule the phonons' mean energy, so the Huang–Rhys factor is a lower bound. In our one test, HSE06 put the emission of C in GaN 0.6 eV too low.", "At a charge of +3 at least one starting structure didn't settle, or rearranged the whole cell, and is left out.", "The levels on the other site are only for information, and are from r²SCAN's energies in the first supercell, counted from HSE06's valence-band top. On Sr1 it costs 0.30 eV more in mid-gap, and has (+1/−1) at 1.10 eV.", "This Li has no valence electron left to give once the defect's charge is −1, so at +1 and +3 the further holes are on the host's atoms. Only the nearest neighbours are listed, so longer bonds may be left out. An element's sites are numbered in the order in which the structure lists them.", "No starting structure put a second hole into the first one's distortion, so a state with two may lie lower than any here, which would deepen its level or add one.", "In the study in r²SCAN, the last hole at a charge of +1 is bound hardly more deeply, if at all, than one that traps itself in the perfect crystal, which gains 1.16 eV with its self-interaction avoided. So it may belong or pass to the host, and that charge may not be stable. HSE06 often makes so wide a gap too narrow, by a few tenths of an eV or, in the widest, by over 2 eV, so levels may lie further from one edge or both than is given, and one just inside the true gap may be missed."]}, "run_times": {"this_property": ["Our DFT code, r²SCAN single point (56 atoms, 16 k-points): 11 s on 16 vCPUs (AMD EPYC).", "Our DFT code, HSE06 single point with band energies (56 atoms, 8 k-points, bands at 5 k-points): 5.8 min on 32 vCPUs (AMD EPYC).", "Our DFT code, r²SCAN single point with band energies (56 atoms, 36 k-points, bands at 4 k-points): 20 s on 16 vCPUs (AMD EPYC).", "Our DFT code, r²SCAN DFPT Γ-point phonons, permittivity and Born charges with their ground state (56 atoms, 16 k-points, further k-points of its own for the field's response): 9.4 min on 16 vCPUs (AMD EPYC).", "pydefect, finite-size charge corrections, 78 runs: 2 to 4 s each on 4 vCPUs, summing to 3.5 min.", "Its runs, timed or not, include those on the perfect crystal, and the semilocal search for the defect's structures."]}}